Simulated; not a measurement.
{"series": "Ta adatoms on Si(100), with different endings", "what_changes": "the surface's ending", "about": "These values are gathered from the members' own records, and the series may have further members that aren't given here. A pair of members is compared in the methods that have both. The methods disagree on it if two put it in opposite orders, each by more than any stated margin, and it's otherwise too close to tell if one is within that margin. Signs are counted likewise. A percentage is null where the mean size is within the margin. Agreement between methods doesn't show that they're right.", "quantities": [{"quantity": "adsorption energy, in eV", "methods_and_checks": ["Plane-wave PAW in the DFT code. Sites and paths were searched on a learned potential that was corrected to each member's first method, and were converged in every semilocal one, while any hybrid's values are single points. An adsorption energy is from the clean slab and the free atom, and is negative where the atom binds. Against 26 measured adsorption energies of metal atoms, nearly all on metals, r²SCAN+rVV10's median error is 26% (0.53 eV; always guessing the measured median gives 15%), and it binds too strongly in 21. That misses our mark of 10%."], "members": [{"member": "Si(100)-(2×1), with one Cl on each dimer atom", "note": "Its own record lists a doubt, and the adatom is only metastable on the surface. A rearranged structure has an adsorption energy of -6.63 eV in r²SCAN+rVV10.", "r²SCAN+rVV10": -4.044, "rev-vdW-DF2": -4.169, "PBEsol": -5.172, "HSE06+D3(BJ)": -4.01}, {"member": "Si(100)-(2×1), with one H on each dimer atom", "note": "Its own record lists a doubt, and the adatom is only metastable on the surface. Its lowest site has opened a bond of the surface's caps.", "r²SCAN+rVV10": -4.434, "rev-vdW-DF2": -4.467, "PBEsol": -5.303, "HSE06+D3(BJ)": -4.285}, {"member": "Si(100)-(2×1), with one OH and one H on each dimer, and every OH on the same side of the row", "note": "Its own record lists a doubt, and the adatom is only metastable on the surface. A rearranged structure has an adsorption energy of -7.40 eV in r²SCAN+rVV10. Its lowest site has opened a bond of the surface's caps.", "r²SCAN+rVV10": -5.701, "rev-vdW-DF2": -5.706, "PBEsol": -6.43, "HSE06+D3(BJ)": -5.472}, {"member": "bare Si(100), with buckled dimers (p(2×2))", "note": "Its own record lists a doubt.", "r²SCAN+rVV10": -6.796, "rev-vdW-DF2": -6.586, "PBEsol": -7.57, "HSE06+D3(BJ)": -6.429}], "agreement": {"margin": 0.02, "all methods": {"on_each_member's_sign": {"agree": 4, "disagree": 0}, "on_each_pair's_order": {"agree": 6, "disagree": 0}}, "rev-vdW-DF2 against r²SCAN+rVV10": {"on_each_member's_sign": {"agree": 4, "disagree": 0}, "on_each_pair's_order": {"agree": 6, "disagree": 0}, "mean_difference": 0.0117, "mean_absolute_difference_as_percent_of_the_mean_size": 1.8, "mean_absolute_difference_in_changes_between_members_as_percent_of_their_mean_size": 10.8}, "PBEsol against r²SCAN+rVV10": {"on_each_member's_sign": {"agree": 4, "disagree": 0}, "on_each_pair's_order": {"agree": 6, "disagree": 0}, "mean_difference": -0.875, "mean_absolute_difference_as_percent_of_the_mean_size": 16.7, "mean_absolute_difference_in_changes_between_members_as_percent_of_their_mean_size": 13.6}, "HSE06+D3(BJ) against r²SCAN+rVV10": {"on_each_member's_sign": {"agree": 4, "disagree": 0}, "on_each_pair's_order": {"agree": 6, "disagree": 0}, "mean_difference": 0.195, "mean_absolute_difference_as_percent_of_the_mean_size": 3.7, "mean_absolute_difference_in_changes_between_members_as_percent_of_their_mean_size": 11.3}}}]}